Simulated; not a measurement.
{"formula": "CeEuCuTeSe2", "space_group": "Cmcm", "property": "magnetic ground state among collinear orders", "method": {"name": "r²SCAN+rVV10", "program": "dft", "known_error": "On compounds of Ce, Yb and the actinides in our tests, it told rightly whether a magnet has a net moment or is an antiferromagnet in 29 of 41, and gave moments to 30 of 43 that have no magnetic order."}, "notes": ["The moments are spins alone, and a site's is that within a sphere whose radius is about 0.4 of its atom's shortest bond.", "r²SCAN leaves the 4f electron of trivalent Ce at the Fermi level, which can make an insulator a metal. A partly filled 4f shell has several states in r²SCAN, and a calculation can end in one that is up to 0.1 eV per atom above the lowest. r²SCAN can make the volume of a compound of divalent Eu 5% too small.", "r²SCAN puts europium's filled 4f states too high, so the real gap may be much wider than r²SCAN's. The ground state leaves out spin–orbit coupling, which may narrow or close its gap.", "The moment on Ce is the spin alone, without the orbital moment, which opposes the spin and is usually larger."], "caution": "Some of these results are doubtful; see the notes after them.", "values": {"magnetic_order": "ferromagnetic", "kind_of_order_is_decided_in_this_method": true, "net_moment_μB_per_formula_unit": 8.0, "magnetisation_T": 0.56, "site_moments_μB": {"Ce": 1.04, "Eu": 6.86, "Se": -0.03}}, "structure": {"cell": {"a": 4.187, "b": 13.638, "c": 11.587}, "sites": [["Ce", "4a", 0, 0, 0], ["Eu", "4c", 0, 0.2243, 0.25], ["Cu", "4c", 0, 0.5256, 0.25], ["Te", "4c", 0, 0.9082, 0.25], ["Se", "8f", 0, 0.3632, 0.5834]], "relaxed_in": "r²SCAN+rVV10", "starting_structure": "a calculated one from the Open Quantum Materials Database"}, "ground_state": {"method": "r²SCAN+rVV10", "program": "dft", "energy_above_hull_meV_per_atom": 54}, "notes_on_the_results": {"notes": ["By their coarse meshes of k-points, the list's energies can be several meV off.", "The pairs that Te or Se bridges at over 140° are Ce–Se–Eu at 5.94 Å (158°); and Eu–Te–Eu at 7.13 Å (140°).", "This is the lowest state found from ten collinear starts. The list's distances and energies, per Ce or Eu atom, are from rougher runs with fewer k-points, on the structure relaxed from parallel spins. With the full k-points, and relaxed only where that promised a gain, the best other state, with Ce opposed to Eu, lies 7.2 meV per Ce or Eu atom higher. The list leaves out further states, from −47 up.", "Its bands and formation energy have no values with spin–orbit coupling, since the run with it ended with other moments than the run without, which may or may not be the coupling's doing.", "The sizes of their spin moments in μB with the coupling, and in brackets without it, are: Ce 0.97 (1.04), Eu 6.83 (6.86), net 5.98 (8.00) per formula unit."]}}